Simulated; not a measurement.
{"formula": "Al7BN8", "space_group": "Cm", "property": "a dopant's or impurity's charge states, levels and formation energy", "of": {"defect": "interstitial Na"}, "series": ["Guests between the atoms in Al7BN8 (Cm)", "Na between the atoms in different crystals"], "results": {"r²SCAN": {"method": {"name": "r²SCAN supercell at one k-point, searched from several starting structures in PBEsol, with more supplied afterwards, corrected for its size, and set against HSE06's band edges, with the energies of the states that are stable or nearly so from a larger supercell of 240 atoms", "program": "VASP 6.6.1 for the supercells and the alignment of the band edges, and our DFT code for the host's permittivities, gap in HSE06 and competing phases, with our own scripts for the search, the relaxations and the size correction", "known_error": "As it's run here, against 10 measured levels of interstitials (all in Si or Ge), this method was 0.08 eV off on average, or 7% of the gap (18% at worst), where guessing mid-gap is 27% off. Any that it didn't find in the gap (2) count as at its edge. That passed our mark. The tests of the method as it's run here weren't blind: the calculation, and our rules for which values count, were refined after results on those cases had been seen, though nothing was fitted to them. Formation energies were checked only for 8 interstitial 3d metals in Si, and were 0.43 eV (16%) from measured ones on average, and mostly too low.", "formation_energies": "They are VASP's, all lowered by 0.03 eV, which is our DFT code's difference from it on single points at a charge of +1, each with its own elements. That is because VASP's PAW files here are lighter."}, "values": {"host_band_gap_in_HSE06_eV": 5.08, "stable_charges": [2, 1, 0], "further_charges_may_be_stable": true, "transition_levels": [{"charges": "+2/+1", "above_valence_band_eV": 0.73, "below_conduction_band_eV": 4.36}, {"charges": "+1/0", "above_valence_band_eV": 3.93, "below_conduction_band_eV": 1.15}], "formation_energy_with_fermi_level_at_valence_band_top_eV": {"+2": -1.42, "+1": -0.69, "0": 3.24}, "formation_energy_with_fermi_level_in_mid_gap_eV": 1.86, "growth_for_these_energies": {"favours_the_defect": "most", "chemical_potentials_from_elements_at_0_K_eV": {"Na": 0.0}, "in_equilibrium_with": ["elemental Na"]}, "unpaired_electrons": {"+2": 1, "+1": 0, "0": 1}, "capture_of_a_carrier": {"charge_before": 0, "captures": "hole", "zero_phonon_line_eV": 3.93, "relaxation_energy_eV": 1.26, "mean_phonon_energy_meV": 90, "huang_rhys_factor": 14.0, "classical_barrier_to_nonradiative_capture_eV": 1.41, "emission_peak_if_radiative_eV": 2.67, "emission_width_at_300_K_eV": 0.82}}, "bader_charges": {"method": "Bader's partition of r²SCAN's density in our DFT code, on VASP's structures and spins, in units of e. They are usually much smaller than formal charges.", "by_the_cell's_charge": {"+3": {"guest": 0.83, "nearest_neighbours": [{"element": "N", "count": 4, "mean_charge": -2.15, "in_the_perfect_crystal": -2.41}]}, "+2": {"guest": 0.83, "nearest_neighbours": [{"element": "N", "count": 4, "mean_charge": -2.29, "in_the_perfect_crystal": -2.41}]}, "+1": {"guest": 0.82, "nearest_neighbours": [{"element": "N", "count": 4, "mean_charge": -2.44, "in_the_perfect_crystal": -2.41}]}, "0": {"guest": 0.82, "nearest_neighbours": [{"element": "N", "count": 4, "mean_charge": -2.44, "in_the_perfect_crystal": -2.41}]}, "−1": {"guest": 0.81, "nearest_neighbours": [{"element": "B", "count": 1, "mean_charge": 0.6, "in_the_perfect_crystal": 2.16}, {"element": "N", "count": 4, "mean_charge": -2.43, "in_the_perfect_crystal": -2.41}]}}}, "second_code": {"method": "Our DFT code repeated the stable states in r²SCAN as single points on VASP's structures and spins, with its own PAW files and its own energies of the elements. It then searched each for a lower electronic state, with the spin free and the atoms held. The structures, the band edges, any change in a larger supercell and any hydrogen-like estimate are taken from the first calculation, so those aren't checked.", "levels_above_valence_band": {"(+2/+1)": {"VASP_eV": 0.73, "dft_eV": 0.7, "difference_as_percent_of_the_gap": -0.6}, "(+1/0)": {"VASP_eV": 3.93, "dft_eV": 3.94, "difference_as_percent_of_the_gap": 0.3}}, "formation_energy_from_the_elements_in_mid_gap": {"VASP_eV": 1.88, "dft_eV": 1.85, "difference_as_percent": -1.5}, "search_by_charge": {"+3": "It found no state more than 0.05 eV lower.", "+2": "It found no state more than 0.05 eV lower.", "+1": "It found no state more than 0.05 eV lower.", "0": "It found no state more than 0.05 eV lower.", "−1": "It found no state more than 0.05 eV lower."}}, "g0w0": {"method": "Our DFT code ran G₀W₀ from r²SCAN, without spin–orbit coupling, on the host's own cell, with a k-mesh of 3×3×3, and on the defect's closed shells, with the supercell's 96 sites and one k-point. A closed shell's quasiparticle gives the level with the atoms held, and our own code corrects that for the cell's size, taking its charge as a point. VASP's energy of the relaxation that follows is added where an electron leaves, and subtracted where one arrives. A level that takes several electrons at once is the mean of its steps. These levels weren't converged in the cell's size or checked against measurements, and a d or f level can depend strongly on the functional from which G₀W₀ starts.", "host's_gap_eV": 5.84, "levels": {"(+2/+1)": {"r²SCAN's_level_as_percent_of_HSE06's_gap": 14, "G₀W₀'s_level_above_its_valence_band_eV": 0.59, "as_percent_of_its_gap": 10, "steps": [{"from_charge": 1, "to_charge": 2, "G₀W₀'s_level_with_the_atoms_held_eV": 0.31, "r²SCAN's_relaxation_energy_eV": 0.37, "change_in_a_larger_supercell_eV": -0.09}]}, "(+1/0)": {"r²SCAN's_level_as_percent_of_HSE06's_gap": 77, "G₀W₀'s_level_above_its_valence_band_eV": 4.47, "as_percent_of_its_gap": 77, "steps": [{"from_charge": 1, "to_charge": 0, "G₀W₀'s_level_with_the_atoms_held_eV": 5.62, "r²SCAN's_relaxation_energy_eV": 1.05, "change_in_a_larger_supercell_eV": -0.1}]}}}}, "HSE06": {"method": {"name": "HSE06 supercell at one k-point, with the atoms relaxed from where r²SCAN left them after a search in PBEsol, and from the structures that were supplied afterwards, and corrected for its size, with r²SCAN's changes of energy in a larger supercell of 240 atoms", "program": "Our DFT code, after the semilocal runs in VASP 6.6.1, with our own scripts for the search, the relaxations and the size correction", "known_error": "As it's run here, against 9 measured levels of interstitials (all in Si or Ge), this method was 0.13 eV off on average, or 12% of the gap (28% at worst), where guessing mid-gap is 26% off. Any that it didn't find in the gap (2) count as at its edge. That missed our pass mark, since it lacked over a fifth of the levels. It gave no value for 1 more. The tests of the method as it's run here weren't blind: the calculation, and our rules for which values count, were refined after results on those cases had been seen, though nothing was fitted to them."}, "values": {"host_band_gap_eV": 5.04, "stable_charges": [2, 1, 0], "further_charges_may_be_stable": true, "transition_levels": [{"charges": "+2/+1", "above_valence_band_eV": 0.47, "below_conduction_band_eV": 4.57}, {"charges": "+1/0", "above_valence_band_eV": 3.93, "below_conduction_band_eV": 1.12}], "capture_of_a_carrier": {"charge_before": 0, "captures": "hole", "zero_phonon_line_eV": 3.93, "relaxation_energy_eV": 1.33, "mean_phonon_energy_meV": 94, "huang_rhys_factor": 14.1, "classical_barrier_to_nonradiative_capture_eV": 1.26, "emission_peak_if_radiative_eV": 2.59, "emission_width_at_300_K_eV": 0.86}}}, "DD-RSH-CAM": {"method": {"name": "DD-RSH-CAM supercell at one k-point, with the atoms relaxed from where r²SCAN left them after a search in PBEsol, and from the structures that were supplied afterwards, and corrected for its size, with r²SCAN's changes of energy in a larger supercell of 240 atoms", "program": "Our DFT code, after the semilocal runs in VASP 6.6.1, with our own scripts for the search, the relaxations and the size correction", "known_error": "As it's run here, against 9 measured levels of interstitials (all in Si or Ge), this method was 0.23 eV off on average, or 20% of the gap (54% at worst), and mostly too high, where guessing mid-gap is 26% off. Any that it didn't find in the gap (2) count as at its edge. That missed our pass mark, since it lacked over a fifth of the levels. It gave no value for 1 more. The tests of the method as it's run here weren't blind: the calculation, and our rules for which values count, were refined after results on those cases had been seen, though nothing was fitted to them."}, "values": {"host_band_gap_eV": 5.89, "stable_charges": [2, 1, 0], "further_charges_may_be_stable": true, "transition_levels": [{"charges": "+2/+1", "above_valence_band_eV": 1.11, "below_conduction_band_eV": 4.78}, {"charges": "+1/0", "above_valence_band_eV": 4.56, "below_conduction_band_eV": 1.33}], "capture_of_a_carrier": {"charge_before": 0, "captures": "hole", "zero_phonon_line_eV": 4.56, "relaxation_energy_eV": 1.35, "mean_phonon_energy_meV": 97, "huang_rhys_factor": 14.0, "classical_barrier_to_nonradiative_capture_eV": 1.9, "emission_peak_if_radiative_eV": 3.21, "emission_width_at_300_K_eV": 0.87}}}}, "agreement": "The functionals r²SCAN, HSE06 and DD-RSH-CAM agree that this defect can turn positive (a donor level), and that it is stable at a charge of +2, +1 and 0. A level counts here however deep it is, and needn't dope the crystal. Further charges may be stable in each. Of the levels that can be compared, (+2/+1) differs most: r²SCAN, HSE06 and DD-RSH-CAM put it 14%, 9% and 19% of the way up their gaps, and differ by 10% of the gap. These results aren't independent: they share the structures that were supplied, the hybrids otherwise start from r²SCAN's structures and spins, or from each other's, and try no other charge, and r²SCAN takes HSE06's band edges.", "formation_energy_from_the_elements_in_mid_gap": {"about": "The guest comes from its element at 0 K, and any atom that it replaces returns to its own, so no compound limits their chemical potentials. The Fermi level is in the middle of HSE06's gap, and each method has its own lowest charge there. The elements have r²SCAN's structures and magnetic orders in each method, but for weak moments and moves worth under 0.05 eV, and any change that r²SCAN found in a larger supercell is added in each. Unless it's noted otherwise, the r²SCAN and rev-vdW-DF2 values are VASP's, shifted by our DFT code's difference from it on single points in r²SCAN. The HSE06 value comes from the same code and supercells as its levels, with no dispersion forces. The rev-vdW-DF2 value comes from single points in VASP on r²SCAN's structures and spins, at each charge within 0.5 eV of the lowest in r²SCAN. HSE06's and rev-vdW-DF2's formation energies haven't been checked against measurements.", "r²SCAN": {"program": "VASP, shifted towards our DFT code", "charge": 1, "energy_eV": 1.85}, "HSE06": {"program": "our DFT code", "charge": 1, "energy_eV": 1.97, "by_charge_with_fermi_level_at_valence_band_top_eV": {"+2": -1.02, "+1": -0.55, "0": 3.37}}, "rev-vdW-DF2": {"program": "VASP, shifted towards our DFT code", "charge": 1, "energy_eV": 2.73}, "agreement": {"on_the_sign": "they agree", "spread_eV": 0.88, "spread_as_percent_of_the_mean_size": 40}}, "explaining_quantities": {"about": "These are for the first supercell, and the charges that came out stable, except those whose energy is only an estimate. Each functional relaxes from the last one's structure, and stops once it's predicted to gain under 8 meV more (16 in r²SCAN, after its first step), so distances may be a few hundredths of an Å off its own minimum, or still the last one's. One k-point can split bonds that should be equal, by as much as 6% for a soft centre in a narrow gap, and so a splitting of that size doesn't show a real distortion. A guest's move off its site may be false too. Orbitals are Kohn–Sham ones at the supercell's one k-point, which misses the band edges, and count from that functional's own valence-band top with no correction for the cell's charge, so they aren't transition levels. The nearest atoms needn't all be bonded.", "host_band_edges_on_r²SCAN's_structure_with_the_mean_potentials_aligned": {"r²SCAN": {"valence_band_top_eV": 0.0, "conduction_band_bottom_eV": 4.35}, "HSE06": {"valence_band_top_eV": -0.65, "conduction_band_bottom_eV": 4.43}}, "host_static_permittivity_in_r²SCAN_principal_values": [8.9, 9.5, 9.6], "r²SCAN": {"moments_and_shares": "within VASP's atomic spheres", "by_charge": {"+3": {"is_settled": false, "no_atom_moved_in_this_functional": true, "nearest_atoms_Å": {"N": [2.22, 2.23, 2.24, 2.28]}, "largest_move_of_a_host_atom_Å": 3.62, "the_cell's_moment_μB": 2, "moment_on_the_guest_μB": 0.01, "highest_filled_orbital": {"eV": 0.13, "percent_on_the_guest": 4}, "lowest_empty_orbital": {"eV": 0.45, "percent_on_the_guest": 2}}, "+2": {"nearest_atoms_Å": {"N": [2.22, 2.23, 2.23, 2.29]}, "largest_move_of_a_host_atom_Å": 3.62, "the_cell's_moment_μB": 1, "moment_on_the_guest_μB": 0.0, "highest_filled_orbital": {"eV": 0.38, "percent_on_the_guest": 2}, "lowest_empty_orbital": {"eV": 0.82, "percent_on_the_guest": 2}}, "+1": {"nearest_atoms_Å": {"N": [2.24, 2.24, 2.24, 2.24]}, "largest_move_of_a_host_atom_Å": 3.62, "the_cell's_moment_μB": 0, "highest_filled_orbital": {"eV": 0.69, "percent_on_the_guest": 2}, "lowest_empty_orbital": {"eV": 4.43, "percent_on_the_guest": 0}}, "0": {"nearest_atoms_Å": {"N": [2.21, 2.24, 2.24, 2.24]}, "largest_move_of_a_host_atom_Å": 3.7, "the_cell's_moment_μB": 1, "moment_on_the_guest_μB": 0.0, "highest_filled_orbital": {"eV": 2.77, "percent_on_the_guest": 0}, "lowest_empty_orbital": {"eV": 4.54, "percent_on_the_guest": 0}}, "-1": {"is_settled": false, "nearest_atoms_Å": {"N": [2.15, 2.17, 2.23, 2.23], "B": [2.37]}, "largest_move_of_a_host_atom_Å": 2.0, "the_cell's_moment_μB": 0, "highest_filled_orbital": {"eV": 2.34, "percent_on_the_guest": 0}, "lowest_empty_orbital": {"eV": 5.08, "percent_on_the_guest": 0}}}}, "HSE06": {"moments_and_shares": "Hirshfeld's and Voronoi's, in our DFT code", "by_charge": {"+3": {"is_settled": false, "nearest_atoms_Å": {"N": [2.22, 2.23, 2.28, 2.32]}, "largest_move_of_a_host_atom_Å": 3.62, "the_cell's_moment_μB": 2, "moment_on_the_guest_μB": 0.05, "highest_filled_orbital": {"eV": 0.25, "percent_on_the_guest": 5}, "lowest_empty_orbital": {"eV": 1.33, "percent_on_the_guest": 6}}, "+2": {"nearest_atoms_Å": {"N": [2.23, 2.23, 2.24, 2.31]}, "largest_move_of_a_host_atom_Å": 3.62, "the_cell's_moment_μB": 1, "moment_on_the_guest_μB": 0.03, "highest_filled_orbital": {"eV": 0.34, "percent_on_the_guest": 3}, "lowest_empty_orbital": {"eV": 1.75, "percent_on_the_guest": 4}}, "+1": {"nearest_atoms_Å": {"N": [2.24, 2.25, 2.25, 2.26]}, "largest_move_of_a_host_atom_Å": 3.62, "the_cell's_moment_μB": 0, "highest_filled_orbital": {"eV": 0.61, "percent_on_the_guest": 3}, "lowest_empty_orbital": {"eV": 5.19, "percent_on_the_guest": 0}}, "0": {"nearest_atoms_Å": {"N": [2.23, 2.24, 2.25, 2.25]}, "largest_move_of_a_host_atom_Å": 3.7, "the_cell's_moment_μB": 1, "moment_on_the_guest_μB": 0.0, "highest_filled_orbital": {"eV": 2.98, "percent_on_the_guest": 0}, "lowest_empty_orbital": {"eV": 5.19, "percent_on_the_guest": 0}}, "-1": {"is_settled": false, "nearest_atoms_Å": {"N": [2.16, 2.18, 2.23, 2.24], "B": [2.38]}, "largest_move_of_a_host_atom_Å": 1.99, "the_cell's_moment_μB": 0, "highest_filled_orbital": {"eV": 2.5, "percent_on_the_guest": 0}, "lowest_empty_orbital": {"eV": 5.76, "percent_on_the_guest": 0}}, "-3": {"is_settled": false, "nearest_atoms_Å": {"N": [2.16, 2.18, 2.23, 2.24], "B": [2.38]}, "largest_move_of_a_host_atom_Å": 2.0, "the_cell's_moment_μB": 0, "highest_filled_orbital": {"eV": 2.91, "percent_on_the_guest": 0}, "lowest_empty_orbital": {"eV": 5.66, "percent_on_the_guest": 0}}}}, "DD-RSH-CAM": {"moments_and_shares": "Hirshfeld's and Voronoi's, in our DFT code", "by_charge": {"+3": {"is_settled": false, "nearest_atoms_Å": {"N": [2.21, 2.23, 2.28, 2.33]}, "largest_move_of_a_host_atom_Å": 3.62, "the_cell's_moment_μB": 2, "moment_on_the_guest_μB": 0.06, "highest_filled_orbital": {"eV": 0.22, "percent_on_the_guest": 5}, "lowest_empty_orbital": {"eV": 2.54, "percent_on_the_guest": 7}}, "+2": {"nearest_atoms_Å": {"N": [2.23, 2.23, 2.24, 2.32]}, "largest_move_of_a_host_atom_Å": 3.61, "the_cell's_moment_μB": 1, "moment_on_the_guest_μB": 0.03, "highest_filled_orbital": {"eV": 0.36, "percent_on_the_guest": 4}, "lowest_empty_orbital": {"eV": 3.02, "percent_on_the_guest": 5}}, "+1": {"nearest_atoms_Å": {"N": [2.25, 2.26, 2.26, 2.26]}, "largest_move_of_a_host_atom_Å": 3.61, "the_cell's_moment_μB": 0, "highest_filled_orbital": {"eV": 0.64, "percent_on_the_guest": 3}, "lowest_empty_orbital": {"eV": 6.23, "percent_on_the_guest": 1}}, "0": {"nearest_atoms_Å": {"N": [2.23, 2.25, 2.26, 2.26]}, "largest_move_of_a_host_atom_Å": 3.69, "the_cell's_moment_μB": 1, "moment_on_the_guest_μB": 0.0, "highest_filled_orbital": {"eV": 3.19, "percent_on_the_guest": 0}, "lowest_empty_orbital": {"eV": 6.24, "percent_on_the_guest": 0}}, "-1": {"is_settled": false, "nearest_atoms_Å": {"N": [2.16, 2.18, 2.23, 2.24], "B": [2.37]}, "largest_move_of_a_host_atom_Å": 1.99, "the_cell's_moment_μB": 0, "highest_filled_orbital": {"eV": 2.66, "percent_on_the_guest": 0}, "lowest_empty_orbital": {"eV": 6.68, "percent_on_the_guest": 0}}, "-3": {"is_settled": false, "nearest_atoms_Å": {"N": [2.16, 2.18, 2.23, 2.24], "B": [2.38]}, "largest_move_of_a_host_atom_Å": 2.0, "the_cell's_moment_μB": 0, "highest_filled_orbital": {"eV": 3.15, "percent_on_the_guest": 0}, "lowest_empty_orbital": {"eV": 6.61, "percent_on_the_guest": 0}}}}}, "structure": {"host": {"relaxed_in": "r²SCAN", "relaxed_by": "our DFT code", "cell": {"a": 9.766, "b": 6.092, "c": 7.183, "beta": 132.7}, "sites": [["Al", "2a", 0, 0, 0], ["Al", "2a", 0.0951, 0, 0.6771], ["Al", "2a", 0.5158, 0, 0.004], ["Al", "4b", 0.2637, 0.2519, 0.5113], ["Al", "4b", 0.3422, 0.2447, 0.1726], ["B", "2a", 0.5887, 0, 0.6741], ["N", "2a", 0.3234, 0, 0.0039], ["N", "2a", 0.4203, 0, 0.671], ["N", "2a", 0.7938, 0, 0.9766], ["N", "2a", 0.9055, 0, 0.6749], ["N", "4b", 0.0727, 0.2707, 0.5221], ["N", "4b", 0.1504, 0.2458, 0.1743]], "starting_structure": "an ordered model of a disordered alloy, made by putting other elements into a structure from the Materials Project or the Crystallography Open Database and relaxing it with the learned potential PET-OMat"}, "defect_in_r²SCAN": {"supercell_vectors_Å": [[9.766, 0.0, 0.005], [4.883, -9.137, 0.003], [-0.018, 0.0, -10.558]], "the_16_nearest_atoms_from_the_guest_by_charge_Å": {"+3, not settled": [["N", 0.49, 0.0, 2.17], ["N", 0.56, -1.92, -0.98], ["N", 0.57, 1.93, -0.99], ["N", -2.28, 0.0, 0.07], ["N", 2.8, 0.0, 0.05], ["Al", 2.39, -1.6, -0.83], ["Al", 2.41, 1.59, -0.82], ["Al", 2.38, 0.0, 1.83], ["Al", -0.18, -1.6, -2.62], ["Al", -0.19, 1.59, -2.64], ["Al", -0.22, -1.7, 2.67], ["Al", -0.22, 1.69, 2.68], ["Al", -2.67, 1.59, -0.79], ["Al", -2.67, -1.59, -0.79], ["Al", -0.17, -3.21, 0.09], ["Al", -2.6, 0.0, 1.89]], "+2": [["N", 0.57, 1.92, -0.98], ["N", 0.51, 0.0, 2.17], ["N", 0.57, -1.92, -0.98], ["N", -2.28, 0.0, 0.07], ["N", 2.81, 0.0, 0.04], ["Al", 2.36, 1.6, -0.83], ["Al", 2.36, -1.6, -0.83], ["Al", 2.4, 0.0, 1.82], ["Al", -0.15, 1.59, -2.59], ["Al", -0.16, -1.6, -2.59], ["Al", -0.2, 1.7, 2.67], ["Al", -0.2, -1.7, 2.67], ["Al", -2.64, 1.6, -0.79], ["Al", -0.14, 3.19, 0.07], ["Al", -0.14, -3.19, 0.07], ["Al", -2.65, -1.6, -0.79]], "+1": [["N", -2.23, 0.0, 0.09], ["N", 0.5, 0.0, 2.18], ["N", 0.57, -1.94, -0.98], ["N", 0.57, 1.94, -0.98], ["N", 2.82, 0.0, 0.05], ["Al", 2.35, -1.6, -0.82], ["Al", 2.35, 1.6, -0.82], ["Al", 2.4, 0.0, 1.83], ["Al", -0.18, 1.59, -2.57], ["Al", -0.18, -1.59, -2.57], ["Al", -2.66, -1.54, -0.74], ["Al", -2.66, 1.54, -0.74], ["Al", -0.23, -1.69, 2.66], ["Al", -0.23, 1.69, 2.67], ["Al", -0.16, -3.18, 0.07], ["Al", -0.16, 3.18, 0.07]], "0": [["N", 0.49, 0.0, 2.16], ["N", -2.24, 0.0, 0.07], ["N", 0.57, 1.93, -1.0], ["N", 0.57, -1.93, -1.0], ["N", 2.81, 0.0, 0.07], ["Al", 2.35, -1.59, -0.82], ["Al", 2.35, 1.59, -0.82], ["Al", 2.37, 0.0, 1.87], ["Al", -0.18, 1.59, -2.59], ["Al", -0.18, -1.59, -2.59], ["Al", -0.23, -1.64, 2.69], ["Al", -0.23, 1.64, 2.69], ["Al", -2.66, 1.54, -0.75], ["Al", -2.66, -1.55, -0.75], ["Al", -0.16, 3.17, 0.07], ["Al", -0.16, -3.17, 0.07]], "-1, not settled": [["N", 0.96, 1.68, -0.94], ["N", -2.15, -0.29, 0.16], ["N", 0.74, -0.52, 2.04], ["N", 0.8, -2.01, -0.56], ["B", 1.18, -1.78, 1.04], ["Al", -2.38, 1.29, -0.7], ["Al", 0.19, 1.31, -2.53], ["Al", 0.19, 2.87, 0.17], ["Al", 0.19, -1.84, -2.38], ["Al", -2.32, -0.31, 1.96], ["Al", 0.21, 1.17, 2.83], ["Al", -2.38, -1.87, -0.67], ["Al", 2.74, 1.32, -0.74], ["N", -1.65, 2.73, 0.19], ["N", -1.7, 1.22, -2.45], ["Al", 2.67, -0.43, 1.89]]}}}, "notes": {"on all the methods": ["Charges from +3 to −3 were calculated, in a supercell of 96 atoms whose images lie 9.8 Å apart. There, at one mean-value k-point, away from Γ, VASP relaxed 147 defect structures with PBEsol, and then, with r²SCAN, the best at each charge that the defect held. A relaxation stops, often at its first step in the second functional, once it is predicted to gain under 4 meV more in the first or 8 meV in the second (16 after its first step), and that gain is counted. One that runs out of steps may have up to 50 meV left. The size correction (after Kumagai and Oba) uses a static permittivity of 8.9 to 9.6 by axis. Of the structures in PBEsol, 60 began from random places, at charges of +1, 0, −1, −2 and −3, and one of these came to no usable end. Where PBEsol left other forms near the best there, the lowest few were relaxed in r²SCAN too. Last, ten in PBEsol began from the best structure of a nearby charge, which led to a lower state at a charge of −2 and −3. That stage, with its finds carried to nearby charges, lowered the first supercell's own state by 0.66 eV at +1, 0.66 eV at −1, 0.57 eV at −2 and 0.78 eV at −3. After all that, seven more structures were supplied, since other runs of ours suggested a lower state or a further stable charge. At +3, +2, +1 and 0 there were four that we had reached by relaxations, at this charge or others, from a starting structure with the guest in a host atom's place and that atom beside it. At −1, −2 and −3 there were three that we had reached by relaxations, at this charge or others, from a structure that our searches by DFT had found for another guest in this crystal. Each was relaxed in r²SCAN in the first supercell and, if it was sound there, in the larger one, which decides. That lowered r²SCAN's own state by 0.94 eV at +1, 1.25 eV at 0, 1.31 eV at −1, 1.31 eV at −2 and 1.27 eV at −3. At +3 and +2 it gave the only state that the defect holds by itself in r²SCAN. This study's search in PBEsol hadn't reached +3 and +2. Each form that we had reached so was also tried in PBEsol at any nearby charge where it seemed promising, and only the best were supplied.", "But for what was supplied, only its likeliest places and some random ones were calculated, so a lower one may have been missed.", "A guest that takes a host atom's site, and leaves that atom between the others, can count as this defect too, but the search often misses such forms. The values aren't compared with those of the two as separate defects, which may cost less.", "Only the nearest neighbours are listed, so longer bonds may be left out.", "Every value leaves out spin–orbit coupling, which in r²SCAN hardly changes the host's gap.", "The host was relaxed with its symmetry kept. On a coarser k-mesh that both codes took, VASP's gap with the supercell's PAW files differs from our DFT code's in HSE06 by −0.005 eV (−0.1%), and in DD-RSH-CAM by −0.019 eV (−0.3%).", "DD-RSH-CAM's share of exact exchange comes from the electronic permittivity in r²SCAN, and wasn't made self-consistent. Fitted to the screening in the random-phase approximation on r²SCAN's bands, its inverse range is 1.45 Å⁻¹.", "The search can still miss a lower structure. In 91 settled defects of a random sample, twelve further random starting structures at each charge that they held lowered the least energy at some Fermi level by over 0.1 eV in 11, in r²SCAN's first supercell. The median of those falls was 0.4 eV (17% of the gap), and the largest 1.9 eV. Counting unstable charges too, 27 of 424 states fell by over 0.1 eV. This record's values include no such further random structures.", "To scale any error here, 0.1 eV is 2% of this crystal's gap in HSE06. The tests and other runs of ours that the methods' notes cite mostly used earlier builds of the programs."], "on r²SCAN": ["Aligned by the mean electrostatic potential, HSE06's valence-band top lies 0.65 eV below r²SCAN's, and its conduction-band bottom 0.08 eV above r²SCAN's, whose gap is 4.35 eV with the supercell's settings. Unless it is said below, a deep level stays put while those edges move, so its depth changes by that edge's shift.", "With r²SCAN, VASP also relaxed the states that are stable or nearly so in a larger supercell, of 240 atoms whose images lie 14.4 Å apart, and corrected them likewise. That changed their energies by 0.00 eV at +3, +0.09 eV at +2, 0.00 eV at +1, −0.10 eV at 0, −0.38 eV at −1, −0.37 eV at −2 and −0.16 eV at −3. The results include those changes, while the structures and the relaxation that follows a capture are the first cell's. Any other charge takes the change of the nearest one that was repeated. Counting from the valence-band top, the first cell alone gave (+3/+2) at 0.21 eV; (+2/+1) at 0.82 eV; (+1/0) at 4.03 eV; (0/−1) at 4.67 eV; (−1/−3) at 5.02 eV. Not all of that is settled. A still larger cell might move (0/−1) by up to as much again, either way.", "At a charge of +1, it has 4 N at 2.24 Å, and one B atom has moved 3.6 Å away from it. At a charge of 0, with one unpaired electron and 53% of the atoms' spin on one B, it has 4 N at 2.21 to 2.24 Å, and one B atom has moved 3.7 Å away from it. At a charge of +2, with one unpaired electron and 55% of the atoms' spin on one N, it has 4 N at 2.22 to 2.29 Å, and one B atom has moved 3.6 Å away from it. At a charge of −1, it has 4 N at 2.15 to 2.23 Å and 1 B at 2.37 Å, and one B atom has moved 2.0 Å away from it. At a charge of +3, with two unpaired electrons and 67% of the atoms' spin on three N, it has 4 N at 2.22 to 2.28 Å, and one B atom has moved 3.6 Å away from it.", "At a charge of 0 the defect can capture a hole from the valence-band top, which frees 3.93 eV. The atoms then move, by 1.3 amu^½ Å in mass-weighted distance, and give 1.26 eV to phonons, so the emission peaks at 2.67 eV. Of that relaxation, 0.19 eV is the correction for the cell's size, mostly for the ions' polarisation beyond it. The motion and its forces are only those within the cell. By the forces that set off that motion, the phonons' mean energy is 90 meV, and so the Huang–Rhys factor is 14. That makes the band 0.79 eV wide at half its height in the cold, and 0.82 eV at 300 K. The two states' parabolas cross 1.4 eV up, which is the classical barrier to capture without light. Any error in HSE06's gap passes into these energies. Stiff modes rule the phonons' mean energy, so the Huang–Rhys factor is a lower bound. In our tests of an earlier version of this method in GaN, emission peaks were 0.15 to 0.9 eV too low, or 4 to 26% of its gap.", "At a charge of −1 the defect has more electrons than its kind usually holds. The extra electrons may be trapped on the host's atoms beside it, and no run shows whether they would be lower if trapped far away. The study stops at a charge of +3, though the defect may have more electrons to lose. So a level may be missing, and the formation energy too high where the Fermi level is low.", "At a charge of +3 the last hole lies on the host, is repelled by the defect, and is bound by less than the valence-band top moves from r²SCAN to HSE06, so that charge isn't counted. A charge more negative than 0 would be unusual for this defect, and isn't counted. Whether a charge more positive than +2 is stable isn't known, since that turns on an energy that this method can't give. Whether a charge more negative than 0 is stable isn't known, since that turns on an energy that this method can't give.", "These numbers aren't settled, and are only for information. With the Fermi level at the valence-band top, the formation energy came out at −1.71 eV at a charge of +3, 7.63 eV at −1, 12.80 eV at −2 and 17.89 eV at −3. Counted from the valence-band top, the runs put the level (+3/+2) at 0.29 eV and the level (0/−1) at 4.38 eV.", "With the Fermi level less than 0.71 eV above the valence-band top its energy is below zero, so it would form until it had pushed the Fermi level back.", "HSE06 often makes so wide a gap too narrow, by a few tenths of an eV or, in the widest, by over 2 eV, so levels may lie further from one edge or both than is given, and one just inside the true gap may be missed. The edges' error also passes into the formation energies of charged states, and of those with a shallow or localised carrier.", "The chemical potentials rest on energies at 0 K in r²SCAN, by our DFT code, of the elements, the host and any competing phases, each relaxed within its symmetry and searched for lower magnetic states in small cells. Those phases were picked from lists of known and predicted crystals by earlier calculations and learned potentials' estimates, so one may have been missed. Unmeasured cells that seem to be only the host with a little of the guest weren't counted.", "At a charge of +3, +2, +1, 0 and −1 it has in effect taken one B's site in the first supercell, so the atom without a site is the host's."], "on HSE06": ["Our DFT code then relaxed the perfect cell and twelve of the defect's structures in HSE06, on the same lattice. The perfect cell's atoms moved by up to 0.01 Å, which gained 0.01 eV, and the defect's structures were given the same moves beforehand. The valence-band top and the gap of 5.04 eV are HSE06's by our DFT code for the crystal's own cell, whose atoms were relaxed likewise, but on a k-mesh and with its symmetry kept. That narrowed the gap by 0.04 eV.", "The study in r²SCAN has these doubts. At a charge of +3 the last hole lies on the host, is repelled by the defect, and is bound by less than the valence-band top moves from r²SCAN to HSE06, so that charge isn't counted. A charge more negative than 0 would be unusual for this defect, and isn't counted. Whether a charge more positive than +2 is stable isn't known, since that turns on an energy that this method can't give. Whether a charge more negative than 0 is stable isn't known, since that turns on an energy that this method can't give. The hybrid started only from what was supplied, and from that study's structures, so a level beside a charge of −1 isn't settled here either.", "A charge of +3 isn't counted, since in r²SCAN the last carrier at +3 lies on the host, and is repelled by the defect.", "At each structure's end our DFT code searched for a lower electronic state, with the net spin free. The atoms were held in that search, so it can miss a state that is lower only once they have moved. For the states that count it found none more than 0.03 eV lower.", "Last, this hybrid relaxed the defect straight from each supplied structure. At +3, +2, +1, 0, −1, −2 and −3 that gave the state that counts, whose gain on relaxing is from there.", "With r²SCAN, VASP also relaxed the states that are stable or nearly so in a larger supercell, of 240 atoms whose images lie 14.4 Å apart, and corrected them likewise. That changed their energies by 0.00 eV at +3, +0.09 eV at +2, 0.00 eV at +1, −0.10 eV at 0, −0.38 eV at −1, −0.37 eV at −2 and −0.16 eV at −3. HSE06 wasn't run in that cell, and its energies at those charges are given the same changes. A still larger cell might move a level by up to as much again, either way. Any other charge takes the change of the nearest one that was repeated.", "As the Fermi level rises through the gap, the defect's charge seems to go from +3 to +2, then +1, then 0, then −1, then −3. (+3/+2) isn't settled, and came out 0.01 eV above the valence-band top and 5.03 eV below the conduction-band bottom. (+2/+1) lies 0.47 eV above the valence-band top and 4.57 eV below the conduction-band bottom. (+1/0) lies 3.93 eV above the valence-band top and 1.12 eV below the conduction-band bottom. (0/−1) isn't settled, and came out 4.27 eV above the valence-band top and 0.78 eV below the conduction-band bottom. (−1/−3) isn't settled, and came out 4.95 eV above the valence-band top and 0.10 eV below the conduction-band bottom. It takes more than one electron at once (negative U), and there the charge −2 lies 0.10 eV higher.", "Counting from the valence-band top, the study from r²SCAN's energies, in HSE06's gap of 5.08 eV on r²SCAN's structure, has (+3/+2) at 0.29 eV; (+2/+1) at 0.73 eV; (+1/0) at 3.93 eV; (0/−1) at 4.38 eV. Not all of that study's levels are settled.", "At a charge of +1, it has 4 N at 2.25 Å, and one B atom has moved 3.6 Å away from it. At a charge of +2, with one unpaired electron and 63% of the atoms' spin on one N, it has 4 N at 2.23 to 2.31 Å, and one B atom has moved 3.6 Å away from it. At a charge of 0, with one unpaired electron, it has 4 N at 2.23 to 2.25 Å, and one B atom has moved 3.7 Å away from it. At a charge of +3, with two unpaired electrons and 63% of the atoms' spin on two N, it has 4 N at 2.22 to 2.32 Å, and one B atom has moved 3.6 Å away from it. At a charge of −1, it has 4 N at 2.16 to 2.24 Å and 1 B at 2.38 Å, and one B atom has moved 2.0 Å away from it.", "The defect's own relaxation in HSE06 gained 0.11 eV at +3, 0.03 eV at +2, 0.02 eV at +1, 0.02 eV at 0, 0.02 eV at −1, 0.01 eV at −2 and 0.02 eV at −3.", "At a charge of 0 the defect can capture a hole from the valence-band top, which frees 3.93 eV. The atoms then move, by 1.2 amu^½ Å in mass-weighted distance, and give 1.33 eV to phonons, so the emission peaks at 2.59 eV. Of that relaxation, 0.18 eV is the correction for the cell's size, mostly for the ions' polarisation beyond it. The motion and its forces are only those within the cell. By the forces that set off that motion, the phonons' mean energy is 94 meV, and so the Huang–Rhys factor is 14. That makes the band 0.83 eV wide at half its height in the cold, and 0.86 eV at 300 K. The two states' parabolas cross 1.3 eV up, which is the classical barrier to capture without light. Any error in HSE06's gap passes into these energies. Stiff modes rule the phonons' mean energy, so the Huang–Rhys factor is a lower bound. This hybrid's light, as it's calculated here, wasn't checked against measurement.", "That near the valence-band top, and at so high a charge, (+3/+2) may not lie in the gap at all, given the error of the correction for the cell's size. That near the conduction-band bottom, and at so high a charge, (−1/−3) may not lie in the gap at all, given the error of the correction for the cell's size. At a charge of −1 or −3 the defect has more electrons than its kind usually holds. The extra electrons may be trapped on the host's atoms beside it, and no run shows whether they would be lower if trapped far away. The study stops at a charge of +3, though the defect may have more electrons to lose. So a level may be missing where the Fermi level is low.", "HSE06 often makes so wide a gap too narrow, by a few tenths of an eV or, in the widest, by over 2 eV, so levels may lie further from one edge or both than is given, and one just inside the true gap may be missed.", "The search can miss holes that are trapped on separate anions, and the hybrid was given a further start for them only where its notes say so, on one choice of atoms. So a state with several holes may lie lower than any here, by some tenths of an eV or more, which would move or add levels on the valence band's side.", "At a charge of +3, +2, +1, 0, −1 and −3 it has in effect taken one B's site in the first supercell, so the atom without a site is the host's."], "on DD-RSH-CAM": ["Our DFT code then relaxed the perfect cell and twelve of the defect's structures in DD-RSH-CAM, on the same lattice. The perfect cell's atoms hardly moved. The valence-band top and the gap of 5.89 eV are DD-RSH-CAM's by our DFT code for the crystal's own cell, whose atoms were relaxed likewise, but on a k-mesh and with its symmetry kept. That hardly changed the gap. DD-RSH-CAM's share of exact exchange falls from 100% at short range to 23% at long range, which is the inverse of the crystal's electronic permittivity, and is half way between at 0.3 Å.", "The study in r²SCAN has these doubts. At a charge of +3 the last hole lies on the host, is repelled by the defect, and is bound by less than the valence-band top moves from r²SCAN to HSE06, so that charge isn't counted. A charge more negative than 0 would be unusual for this defect, and isn't counted. Whether a charge more positive than +2 is stable isn't known, since that turns on an energy that this method can't give. Whether a charge more negative than 0 is stable isn't known, since that turns on an energy that this method can't give. The hybrid started only from what was supplied, and from that study's structures, so a level beside a charge of −1 isn't settled here either.", "A charge of +3 isn't counted, since in r²SCAN the last carrier at +3 lies on the host, and is repelled by the defect.", "At each structure's end our DFT code searched for a lower electronic state, with the net spin free. The atoms were held in that search, so it can miss a state that is lower only once they have moved. For the states that count it found none more than 0.03 eV lower.", "Last, this hybrid relaxed the defect straight from each supplied structure. At +3, +2, +1, 0, −1, −2 and −3 that gave the state that counts, whose gain on relaxing is from there.", "With r²SCAN, VASP also relaxed the states that are stable or nearly so in a larger supercell, of 240 atoms whose images lie 14.4 Å apart, and corrected them likewise. That changed their energies by 0.00 eV at +3, +0.09 eV at +2, 0.00 eV at +1, −0.10 eV at 0, −0.38 eV at −1, −0.37 eV at −2 and −0.16 eV at −3. DD-RSH-CAM wasn't run in that cell, and its energies at those charges are given the same changes. A still larger cell might move a level by up to as much again, either way. Any other charge takes the change of the nearest one that was repeated.", "As the Fermi level rises through the gap, the defect's charge seems to go from +3 to +2, then +1, then 0, then −1, then −3. (+3/+2) isn't settled, and came out 0.64 eV above the valence-band top and 5.25 eV below the conduction-band bottom. (+2/+1) lies 1.11 eV above the valence-band top and 4.78 eV below the conduction-band bottom. (+1/0) lies 4.56 eV above the valence-band top and 1.33 eV below the conduction-band bottom. (0/−1) isn't settled, and came out 5.21 eV above the valence-band top and 0.69 eV below the conduction-band bottom. (−1/−3) isn't settled, and came out 5.55 eV above the valence-band top and 0.34 eV below the conduction-band bottom. It takes more than one electron at once, but there the charge −2 lies 0.10 eV higher, so near that a negative U isn't shown.", "Counting from the valence-band top, the study from r²SCAN's energies, in HSE06's gap of 5.1 eV, has (+3/+2) at 0.29 eV; (+2/+1) at 0.73 eV; (+1/0) at 3.93 eV; (0/−1) at 4.38 eV. That puts (+3/+2) 4.79 eV, (+2/+1) 4.36 eV, (+1/0) 1.15 eV and (0/−1) 0.70 eV below HSE06's conduction-band bottom. Not all of that study's levels are settled.", "At a charge of +1, it has 4 N at 2.26 Å, and one B atom has moved 3.6 Å away from it. At a charge of +2, with one unpaired electron and 68% of the atoms' spin on one N, it has 4 N at 2.23 to 2.32 Å, and one B atom has moved 3.6 Å away from it. At a charge of 0, with one unpaired electron, it has 4 N at 2.23 to 2.26 Å, and one B atom has moved 3.7 Å away from it. At a charge of +3, with two unpaired electrons and 69% of the atoms' spin on two N, it has 4 N at 2.21 to 2.33 Å, and one B atom has moved 3.6 Å away from it. At a charge of −1, it has 4 N at 2.16 to 2.24 Å and 1 B at 2.37 Å, and one B atom has moved 2.0 Å away from it.", "The defect's own relaxation in DD-RSH-CAM gained 0.23 eV at +3, 0.07 eV at +2, 0.03 eV at +1, 0.03 eV at 0, 0.02 eV at −1, 0.02 eV at −2 and 0.03 eV at −3.", "At a charge of 0 the defect can capture a hole from the valence-band top, which frees 4.56 eV. The atoms then move, by 1.2 amu^½ Å in mass-weighted distance, and give 1.35 eV to phonons, so the emission peaks at 3.21 eV. Of that relaxation, 0.16 eV is the correction for the cell's size, mostly for the ions' polarisation beyond it. The motion and its forces are only those within the cell. By the forces that set off that motion, the phonons' mean energy is 97 meV, and so the Huang–Rhys factor is 14. That makes the band 0.85 eV wide at half its height in the cold, and 0.87 eV at 300 K. The two states' parabolas cross 1.9 eV up, which is the classical barrier to capture without light. Any error in DD-RSH-CAM's gap passes into these energies. Stiff modes rule the phonons' mean energy, so the Huang–Rhys factor is a lower bound. This hybrid's light, as it's calculated here, wasn't checked against measurement.", "At a charge of −1 or −3 the defect has more electrons than its kind usually holds. The extra electrons may be trapped on the host's atoms beside it, and no run shows whether they would be lower if trapped far away. The study stops at a charge of +3, though the defect may have more electrons to lose. So a level may be missing where the Fermi level is low.", "The search can miss holes that are trapped on separate anions, and the hybrid was given a further start for them only where its notes say so, on one choice of atoms. So a state with several holes may lie lower than any here, by some tenths of an eV or more, which would move or add levels on the valence band's side.", "At a charge of +3, +2, +1, 0, −1 and −3 it has in effect taken one B's site in the first supercell, so the atom without a site is the host's."]}, "run_times": ["HSE06 single point, with a search for lower states, in our DFT code (96 atoms): 156 s on 8 vCPUs (AMD EPYC).", "HSE06 relaxation, with a search for lower states, in our DFT code, 6 runs (96 to 97 atoms): 151 to 1,880 s each on 8 vCPUs (AMD EPYC, Intel Xeon).", "HSE06 band edges of the host in our DFT code (16 atoms): 18 s on 16 vCPUs (AMD EPYC).", "HSE06 relaxation of the host's own cell in our DFT code (16 atoms): 50 s on 8 vCPUs (AMD EPYC).", "HSE06 band edges of the host in our DFT code (16 atoms): 128 s on 8 vCPUs (Intel Xeon).", "DD-RSH-CAM single point, with a search for lower states, in our DFT code (96 atoms): 243 s on 8 vCPUs (AMD EPYC).", "DD-RSH-CAM relaxation, with a search for lower states, in our DFT code, 6 runs (96 to 97 atoms): 151 to 2,243 s each on 8 vCPUs (AMD EPYC, Intel Xeon).", "DD-RSH-CAM band edges of the host in our DFT code (16 atoms): 27 s on 16 vCPUs (AMD EPYC).", "DD-RSH-CAM relaxation of the host's own cell in our DFT code (16 atoms): 93 s on 8 vCPUs (AMD EPYC).", "DD-RSH-CAM band edges of the host in our DFT code (16 atoms): 83 s on 8 vCPUs (AMD EPYC).", "HSE06 relaxation, with a search for lower states, in our DFT code, 7 runs (97 atoms): 16 to 41 s each on one H100.", "HSE06 single point, with a search for lower states, in our DFT code (97 atoms): 10 s on one H100.", "DD-RSH-CAM relaxation, with a search for lower states, in our DFT code, 7 runs (97 atoms): 23 to 57 s each on one H100.", "DD-RSH-CAM single point, with a search for lower states, in our DFT code (97 atoms): 12 s on one H100.", "HSE06 single point of a reference in our DFT code (1 atoms): 16 s on 8 vCPUs (AMD EPYC).", "r²SCAN single point, with a search for lower states, in our DFT code, 6 runs (96 to 97 atoms): 30 to 223 s each on 8 vCPUs (AMD EPYC, AMD EPYC 9755, Intel Xeon).", "r²SCAN single point of a reference in our DFT code (1 atoms): 2 s on 8 vCPUs (AMD EPYC).", "G₀W₀ of the host in our DFT code (16 atoms): 20 s on 16 vCPUs (AMD EPYC).", "G₀W₀ of a doped supercell in our DFT code, 2 runs (97 atoms): 87 to 96 s each on 16 vCPUs (AMD EPYC 9755)."]}